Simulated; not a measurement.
{"formula": "BaRh3Ga2", "space_group": "P6/mmm", "property": "Bader charges", "method": {"name": "r²SCAN, with Bader's analysis of the density", "program": "our DFT code", "known_error": "In our tests on over 100 crystals, our DFT code's and VASP's mean charges of an element differed by 0.01 e in the median, and by about 0.3 e at most, in perchlorates, where our DFT code's match a calculation with all the electrons."}, "notes": ["A Bader charge is not an oxidation state: in a salt it's usually smaller, and in an alloy it also counts how the atoms share the space.", "Our own script averages the atoms' charges, and gives any maximum of the density on a bond between two like atoms of a non-metal or metalloid to those atoms.", "Electrons between the atoms, as in an electride, count as an atom's unless the density has a maximum there."], "values": {"mean_charges_e": {"Ba": 1.24, "Rh": -0.66, "Ga": 0.37}, "mean_basin_volumes_Å3": {"Ba": 23.5, "Rh": 19.9, "Ga": 13.3}}, "structure": {"cell": {"a": 5.811, "c": 3.755}, "sites": [["Ba", "1a", 0, 0, 0], ["Rh", "3g", 0.5, 0, 0.5], ["Ga", "2c", "1/3", "2/3", 0]], "relaxed_in": "r²SCAN", "starting_structure": "a calculated one from the Alexandria database"}, "ground_state": {"method": "r²SCAN", "program": "our DFT code", "energy_above_hull_meV_per_atom": 0, "magnetic_order": "none"}, "run_times": {"this_property": ["Our DFT code, r²SCAN single point with Bader charges (6 atoms, 1,053 k-points): 18 s on 4 vCPUs (AMD EPYC)."]}}